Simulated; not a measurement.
{"formula": "TlCdAsCl6", "space_group": "P312", "property": "band gap", "method": {"name": "HSE06, without phonons or spin–orbit coupling, but for the values that name the coupling", "program": "dft", "known_error": "In our tests on 150 semiconductors to which it gave 1 to 4 eV, HSE06 missed the measured gap by 0.3 eV on average, and was up to about 1 eV too narrow in ionic ones."}, "notes": ["HSE06's band edges were sought on its k-mesh, at points where the ground state's bands lie at or near their edges, and where its own levels pointed to a narrower gap. So a place that symmetry doesn't fix is usually taken from those bands, and is only rough.", "The change that spin–orbit coupling makes to the gap is from HSE06 made self-consistent with it.", "In our tests on five halides of Tl or Pb, HSE06's gap with the coupling was 0.4 to 1.0 eV narrower than the measured one.", "Coordinates of k are in the reciprocal axes of the conventional cell."], "values": {"band_gap_eV": 3.64, "gap_type": "indirect", "valence_top_at": "Γ", "conduction_bottom_at": "near k = (0.32, 0.32, 0.13)", "least_direct_gap_eV": 3.92, "least_direct_gap_at": "Γ", "band_gap_with_spin_orbit_eV": 3.51, "least_direct_gap_with_spin_orbit_eV": 3.84}, "structure": {"cell": {"a": 6.649, "c": 6.823}, "sites": [["Tl", "1a", 0, 0, 0], ["Cd", "1d", "1/3", "2/3", 0.5], ["As", "1f", "2/3", "1/3", 0.5], ["Cl", "6l", 0.3775, 0.0136, 0.7156]], "relaxed_in": "r²SCAN+rVV10", "starting_structure": "a calculated one from the Alexandria database"}, "ground_state": {"method": "r²SCAN+rVV10", "program": "dft", "energy_above_hull_meV_per_atom": 79, "band_gap_eV": 3.07, "band_gap_with_spin_orbit_eV": 2.95, "magnetic_order": "none"}, "run_times": {"this_property": ["HSE06 single point with band energies, 2 runs (9 atoms, 3×3×3 k-mesh): 26 s (bands at 2 k-points) and 33 s (bands at 6 k-points) on 16 vCPUs (Intel Xeon).", "HSE06+SOC single point with band energies (9 atoms, 3×3×3 k-mesh, bands at 2 k-points): 3.0 min on 16 vCPUs (Intel Xeon).", "Together these used 64 vCPU-minutes."]}}